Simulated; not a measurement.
{"formula": "Na2MnI2Br2", "space_group": "Cmmm", "property": "refractive index and optical absorption", "method": {"name": "r²SCAN+U+rVV10 by independent particles, moved to HSE06's gap, without excitons, local fields, phonons or spin–orbit coupling", "program": "dft", "known_error": "We have no test on magnets, and in our tests on 54 other crystals with direct gaps over 1.2 eV, it missed the refractive index measured below the gap by 3% on average."}, "notes": ["In a magnet one shift for all transitions is crude, and those within an ion's own shell, which colour many such crystals, are missing. If p, d or f levels of I form a band edge, spin–orbit coupling mixes them, which can brighten a weak or forbidden transition, though not one that parity forbids, and can shrink the spread between polarisations.", "Spin–orbit coupling, which is left out, narrows the band gap by an estimated 0.06 eV, and may move the onsets by as much.", "The onsets share the error of HSE06's gap. We have no test on such magnets, and in our tests on 44 magnetic insulators of 3d metals HSE06 missed the measured gap by 0.7 eV on average.", "The remaining notes are on the crystal's structure and ground state.", "In our tests on five chlorides and bromides, the gap in r²SCAN with a U was up to 1.5 eV too narrow.", "r²SCAN+U+rVV10 can choose the wrong magnetic order, or give one to a crystal that really has none."], "structure": {"cell": {"a": 8.259, "b": 12.515, "c": 4.134}, "sites": [["Na", "4e", 0.25, 0.25, 0], ["Mn", "2c", 0.5, 0, 0.5], ["I", "4g", 0.2504, 0, 0], ["Br", "4j", 0, 0.2801, 0.5]], "relaxed_in": "r²SCAN+U+rVV10 (U = 1.7 eV on Mn)", "starting_structure": "a calculated one, made by putting other elements into a structure from the Materials Project or the Crystallography Open Database and relaxing it with the learned potential PET-OMat"}, "values": {"refractive_index_at_long_wavelengths": 1.89, "electronic_permittivity": 3.56, "refractive_index_at_589_nm": 1.94, "refractive_index_at_589_nm_by_polarisation": {"along a": 1.94, "along b": 1.91, "along c": 1.96}, "birefringence_at_long_wavelengths": 0.045, "birefringence_at_589_nm": 0.056, "abbe_number": 25, "onset_of_direct_absorption_at_1_per_μm_eV": 4.42, "onset_above_band_gap_eV": 0.71, "onset_of_direct_absorption_at_10_per_μm_eV": 5.02, "direct_absorption_at_589_nm_per_μm": 0, "efficiency_of_an_ideal_solar_cell_0.5_μm_thick_by_direct_absorption_percent": 0.0}, "ground_state": {"method": "r²SCAN+U+rVV10", "program": "dft", "energy_above_hull_meV_per_atom": 14, "magnetic_order": "antiferromagnetic"}, "notes_on_the_results": {"notes": ["Every transition is moved up by 0.52 eV, which makes the least direct gap 3.71 eV, as in HSE06. That is also its band gap.", "The transition across r²SCAN+U+rVV10's least direct gap is forbidden or nearly so: its Kane energy 2|p|²/m is under 0.01 eV. The first transition at that point whose mean Kane energy is 1 eV or more lies 0.74 eV higher.", "Direct absorption that is under 1 per μm, but can still matter in a thick piece, begins at the least direct gap of 3.71 eV.", "Some polarisation reaches 1 per μm at 4.36 eV, and at 4.86 eV all of them do, a spread of 0.50 eV. By axis, it is first reached at 4.36 eV along a, 4.86 eV along b and 4.42 eV along c.", "Up to 11 eV, the mean ε₂, smoothed by 0.1 eV, has peaks of 5.6 at 8.0 eV and 5.4 at 9.2 eV."]}, "run_times": {"this_property": ["HSE06 single point with band energies (14 atoms, 18 k-points, bands at 8 k-points, spin-polarised): 84 s on 16 vCPUs (Intel Xeon).", "r²SCAN+U+rVV10 single point with independent-particle optics (14 atoms, 160 k-points, 80-point k-mesh for the optics, 166 bands, k·p interpolation between the k-points, spin-polarised): 68 s on 16 vCPUs (AMD EPYC).", "r²SCAN+U+rVV10 single point with independent-particle optics (14 atoms, 160 k-points, 1 k-point for the optics, 42 empty bands, spin-polarised): 55 s on 16 vCPUs (AMD EPYC).", "Together these used 55 vCPU-minutes."]}}